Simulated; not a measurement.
{"formula": "Ce3Ir2Cu2Si4", "space_group": "Immm", "property": "plasma frequency and Fermi velocity", "method": {"name": "r²SCAN", "program": "The DFT code and BoltzTraP2 26.3.1", "known_error": "In our tests on 28 metals, its plasma frequencies missed the measured ones by 13% in the median and were mostly too high, most of all in the magnets Fe and FeSn, at 1.7 and 2.6 times the measured."}, "notes": ["BoltzTraP2 interpolated the bands from 1202 irreducible k-points. The sums over the Fermi surface are at 300 K, without spin–orbit coupling. The plasma frequency is Drude's, unscreened. All electrons are taken to have one mean free path λ, which isn't calculated. Correlations that make electrons heavier are left out.", "These are the figures of the magnetic order that is given, and can change much with that order.", "Where Ce's 4f states lie at the Fermi level, their correlation can make the real velocity and plasma frequency far lower.", "The remaining notes are on the crystal's structure and ground state.", "r²SCAN leaves the 4f electron of trivalent Ce at the Fermi level, which can make an insulator a metal. A partly filled 4f shell has several states in r²SCAN, and a calculation can end in one that is up to 0.1 eV per atom above the lowest.", "r²SCAN can give a metal moments that are too large, or that the real one lacks, and can choose the wrong order."], "values": {"plasma_frequency_eV": 1.37, "rms_fermi_velocity_1e5_m_per_s": 1.37, "resistivity_times_mean_free_path_1e-16_ohm_m2": 40.7, "lowest_plasma_frequency_eV": 1.03, "highest_plasma_frequency_eV": 1.54, "resistivity_times_mean_free_path_along_best_axis_1e-16_ohm_m2": 33.7, "resistivity_times_mean_free_path_along_worst_axis_1e-16_ohm_m2": 60.7}, "structure": {"cell": {"a": 4.099, "b": 4.129, "c": 24.178}, "sites": [["Ce", "2a", 0, 0, 0], ["Ce", "4j", 0.5, 0, 0.1469], ["Ir", "4i", 0, 0, 0.2493], ["Cu", "4j", 0.5, 0, 0.4026], ["Si", "4i", 0, 0, 0.4503], ["Si", "4j", 0.5, 0, 0.3033]], "relaxed_in": "r²SCAN", "starting_structure": "a calculated one from the Open Quantum Materials Database"}, "ground_state": {"method": "r²SCAN", "program": "dft", "energy_above_hull_meV_per_atom": 0, "magnetic_order": "antiferromagnetic"}, "notes_on_the_results": {"notes": ["The plasma frequency is 1.54 eV along a, 1.49 along c and 1.03 along b, with a root mean square of 1.37. On their own k-mesh, these sums have 0.72 states per eV and atom at the Fermi level.", "The resistivity times λ is 33.7 × 10⁻¹⁶ Ω m² along a, 36.4 along c and 60.7 along b, with a harmonic mean of 40.7."]}, "run_times": {"this_property": ["r²SCAN single point with band energies, 11 runs (22 atoms, 240 k-points, spin-polarised): from 13 min (bands at 64 k-points) to 24 min (bands at 300 k-points) on 16 vCPUs (Intel Xeon), summing to 3.3 h.", "BoltzTraP2, band interpolation and Boltzmann transport, 4 runs (22 atoms): from 3 s (26 bands, 64 irreducible k-points) to 10 s (30 bands, 1,202 irreducible k-points) on 4 vCPUs (AMD EPYC), summing to 23 s.", "Together these used 53 vCPU-hours."]}}